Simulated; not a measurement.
{"series": "Decomposition of MH(PF3)4 in the gas", "what_changes": "the metal M", "about": "These values are gathered from the members' own records, and the series may have further members that aren't given here. A pair of members is compared in the methods that have both. The methods disagree on it if two put it in opposite orders, each by more than any stated margin, and it's otherwise too close to tell if one is within that margin. Signs are counted likewise. A percentage is null where the mean size is within the margin. Agreement between methods doesn't show that they're right.", "quantities": [{"quantity": "log10 of the forward rate per second of the first step of decomposition, or of a ceiling on it, at 300 °C", "methods_and_checks": ["Single points in Gaussian bases in the DFT code, on PBE0-D3(BJ) structures, for the single steps that a search with the learned potential OrbMol-v2 found likeliest. Saddles have transition-state theory's rates, and bonds that break without one a ceiling, from rejoining at every collision. The rates are for 10 Pa of the vapour in 100 Pa of N2, and are forward ones alone, so less is lost where the products rejoin. Surfaces, chains and routes of several steps aren't counted, and can be far faster. Against 5 measured rates of silanes' and aluminium alkyls' eliminations at high pressure, the rates were off by a mean factor of 18.1 in ωB97M-V, 19.8 in PBE0-D3(BJ) and 86.0 in r²SCAN-D4. As free-energy barriers, in ωB97M-V, 8 differences between them of over 0.2 eV (0.68 on average) were 29% off, and 100% had the right sign. So ωB97M-V missed our pass mark (tenfold, with differences under 50% off and 85% right in sign). No transition metal's rate was checked, nor the slowing at low pressure."], "members": [{"member": "CoH(PF3)4", "note": "In ωB97M-V at 300 °C the fastest is CoH(PF3)4 → CoH(PF3)3 + PF3, which has only a ceiling. It's for single molecules, with no oligomer counted. Its own record has doubts.", "ωB97M-V": 3.3, "PBE0-D3(BJ)": 2.3, "r²SCAN-D4": 0.6, "ωB97M(2)": -1.4, "CCSD(T)": 1.6}, {"member": "RhH(PF3)4", "note": "In ωB97M-V at 300 °C the fastest is RhH(PF3)4 → RhH(PF3)3 + PF3, which has only a ceiling. It's for single molecules, with no oligomer counted.", "ωB97M-V": 6.6, "PBE0-D3(BJ)": 6.5, "r²SCAN-D4": 6.3, "ωB97M(2)": 6.4, "CCSD(T)": 6.5}, {"member": "IrH(PF3)4", "note": "In ωB97M-V at 300 °C the fastest is IrH(PF3)4 → IrH(PF3)3 + PF3, which has only a ceiling. It's for single molecules, with no oligomer counted.", "ωB97M-V": 4.7, "PBE0-D3(BJ)": 4.0, "r²SCAN-D4": 4.0, "ωB97M(2)": 4.2, "CCSD(T)": 5.4}], "agreement": {"margin": 0.5, "all methods": {"on_each_member's_sign": {"agree": 2, "disagree": 1}, "on_each_pair's_order": {"agree": 3, "disagree": 0}}, "PBE0-D3(BJ) against ωB97M-V": {"on_each_member's_sign": {"agree": 3, "disagree": 0}, "on_each_pair's_order": {"agree": 3, "disagree": 0}, "mean_difference": -0.6, "mean_absolute_difference_as_percent_of_the_mean_size": 12.3, "mean_absolute_difference_in_changes_between_members_as_percent_of_their_mean_size": 27.3}, "r²SCAN-D4 against ωB97M-V": {"on_each_member's_sign": {"agree": 3, "disagree": 0}, "on_each_pair's_order": {"agree": 3, "disagree": 0}, "mean_difference": -1.23, "mean_absolute_difference_as_percent_of_the_mean_size": 25.3, "mean_absolute_difference_in_changes_between_members_as_percent_of_their_mean_size": 72.7}, "ωB97M(2) against ωB97M-V": {"on_each_member's_sign": {"agree": 2, "disagree": 1}, "on_each_pair's_order": {"agree": 3, "disagree": 0}, "mean_difference": -1.8, "mean_absolute_difference_as_percent_of_the_mean_size": 37.0, "mean_absolute_difference_in_changes_between_members_as_percent_of_their_mean_size": 136.4}, "CCSD(T) against ωB97M-V": {"on_each_member's_sign": {"agree": 3, "disagree": 0}, "on_each_pair's_order": {"agree": 3, "disagree": 0}, "mean_difference": -0.367, "mean_absolute_difference_as_percent_of_the_mean_size": 17.1, "mean_absolute_difference_in_changes_between_members_as_percent_of_their_mean_size": 72.7}}}]}